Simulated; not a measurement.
{"film": "amorphous Ga–Zn oxide (Ga:Zn = 1:5)", "defect": "one N in place of an O", "series": "N atoms in place of O in amorphous Ga–Zn oxide (Ga:Zn = 1:5), from site to site", "method": "Plane-wave PAW DFT in our DFT code, at the one k-point (¼, ¼, ¼) and at the film's own fixed lattice. r²SCAN found the structures, with the middle of a smooth cutoff at 330 eV in the searches and then at 540 eV. HSE06, DD-PBE0 and HISS are single points at those structures, at 510 eV. DD-PBE0 has 1/ε∞ = 0.288 of exact exchange, by the film's calculated ε∞, and HISS is a double range-separated hybrid. An even number of electrons was relaxed without spin, and then tested for a lower magnetic state in r²SCAN, but not in the hybrids. \"HSE06, relaxed\" is no single point, but has each structure converged again in HSE06. At each charge DFT relaxed starting structures about the site. Where a first round of those gave a form of the wanted sort, with an even number of electrons, a learned potential proposed more. The lowest form of that sort was taken, which needn't be the lowest in the cell. Where hops were searched, it then settled, step by step, into any lower minimum that it reaches with its charge kept, either over less than 0.2 eV or, if that minimum is no hop away, by a way no higher than its lowest hop. The film wasn't annealed about it. At −1 it's the ion N³⁻ at the chosen O's site, or within 2.5 Å of it. At 0 that N has one hole, and at +1 it's bonded to a neighbouring O, wherever the two then lie. A lone N with two holes, or one that is bonded to several O, wasn't searched. A single hole counts as trapped if two atoms have at least 0.45 of its spin in r²SCAN, by Hirshfeld's moments. r²SCAN tends to spread a hole, and to distort the film too little about it. It may find none where a hybrid would, and the hybrids' single points may bind one too weakly. That, or a missed form, would make the correlation energy U too low. A formation energy has the Fermi level at the same method's conduction edge, counts N from ½N₂ and O from ½O₂ at rest, and has Kumagai and Oba's correction for a charge's images. A level (q/q′) is the Fermi level at which those charges' lowest forms tie. Unless they say otherwise, levels are counted from the same method's conduction edge in the perfect cell, with its atoms at rest, so a positive one is in the band. The valence edge is that cell's highest filled level, and a level under it means that the holes would rather be in the band. Two charges' forms may lie at different places, and what is calculated from both then includes the energy of that move. The edges are from a 2×2×2 mesh through Γ. Electrons that spread over more than a quarter of the atoms are the band's, and give no value. Atoms' charges and spins, lengths and harmonic wavenumbers are r²SCAN's, the last with all but the defect's own atoms held. A free energy adds the ideal gases, those atoms' modes and an O₂'s spin states, less the chosen O's three modes for each O of the film that those atoms include or replace, and no other change in the film's vibrations or edges. To see whether the glass itself had relaxed, each of r²SCAN's forms was undone and relaxed, which can miss a gain. A form one hop away wasn't, and may include one. It's the end of a hop that was recorded, and others may end lower. In, Ga and Zn count as bonded to O, F or N within 2.65, 2.35 and 2.5 Å, and to Cl within 0.35 more. Two anions are bonded within 2.1 Å, or 2.3 with Cl. A metal's count of O leaves out an added O₂. Its bond to O is broken or made if it passes that length by 0.15 Å on both sides. Coordinates are in Å from the middle of the defect's anions, or from the O that has most of a lone hole, as are a form's distances to the chosen site and to other forms. The film's change leaves out any atom that is added or taken out, with its bonds.", "film's_making": "The film is modelled by 7 cubic, periodic and stoichiometric cells of 150 atoms, with no surface and no hydrogen of their own. A learned potential cooled each from a melt, at 30 K/ps from 1,900 to 700 K, at no pressure. Most compositions were cooled more slowly, but those like this one then tend to crystallise. 1 more of this film's cells was dropped for beginning to crystallise. r²SCAN relaxed the cells to zero pressure, though a cube keeps a shear stress of about 1 GPa, and aged them: it put a vacancy (neutral, and +2) or a proton at each O, or a hydride beside each metal atom, relaxed, undid that and relaxed again, and kept any form that was over 0.04 eV lower with no O–O or metal–metal bond. A wider search can still find lower ones. A sputtered or ALD film isn't made so, and its structure may differ.", "known_errors": "At 30 sites of ten such defects in three compositions, r²SCAN's search was repeated with up to twice the starts and other random shakes. Of their 55 forms, 51 kept their energy within 0.05 eV. The other four differed by 0.3 to 0.5 eV (20 to 35% of r²SCAN's mean gap), two each way, so a search can miss a lower form. In cells four times as large, relaxed again in r²SCAN at the lower cutoff and with no new search, 55 formation energies moved by 0.13 eV, and 39 levels by 0.12 (root mean squares; both about 9% of that gap). Those of charged added O, of two holes and of two trapped electrons moved by up to 0.5. At the same structures, 16 r²SCAN levels differed in VASP by 0.04 eV, and 47 formation energies by 0.08 (root mean squares; 3 and 6% of that gap). From each method's conduction edge, 27 two-electron levels of added O, and of N, F or Cl in an O's place, lay on average 0.60 eV higher in r²SCAN than in the RPA with G₀W₀'s edge, and 0.42 higher in HSE06 (20 and 14% of G₀W₀'s gap). DD-PBE0's and HISS's differed from the RPA's by 2 and 4% of it (root mean squares).", "lab_check": "No energy or level of this defect in an amorphous film was compared with a measurement, so those and their trends with composition are unchecked. In crystals, the enthalpies of making Zn₃N₂, GaN and InN from their metals' oxides and N₂, with O₂ given off, were compared with measured ones, at 298 K and with r²SCAN's harmonic modes. HSE06's were 8% too low (0.39 eV for each N; a root mean square), which misses our bar of 0.2 eV, DD-PBE0's 8%, r²SCAN's 6% and HISS's 3%. HSE06's changes between metals were off by 22% of the measured changes, within our bar of 50%. In crystalline ZnO, the (0/−1) level's depth under the conduction edge was compared with a measured optical threshold. HSE06's was 45% too shallow (0.95 eV), which misses our bar of 0.3 eV, r²SCAN's 72%, DD-PBE0's 30% and HISS's 27%, though a threshold can overstate a level's depth. There HSE06 puts most of the neutral form's hole on N, as is observed. The level's change between oxides is unchecked. HSE06's gap of amorphous InGaZnO₄ is 21% under measured ones, and DD-PBE0's and HISS's are 8 to 9% over.", "cell": {"atoms": "Ga12 Zn60 O78", "side_Å": 12.24, "film's_density_g/cm³": 5.27}, "site": "cell 6, site 100 (GaZn3), an O that was chosen at random, apart from its cell's others", "that_O_in_the_perfect_film": {"its_metals_(and_how_many_O_each_has)": "Ga at 1.82 Å (4 O), Zn at 1.94 Å (4 O), Zn at 2.07 Å (5 O), Zn at 2.11 Å (4 O)", "Bader_charge_e": -1.3, "electron's_potential_energy_over_the_mean_at_O_eV": -0.0, "atoms_within_3.5_Å_of_it_xyz": "O 0.00 0.00 0.00; Ga -1.73 -0.43 -0.40; Zn 0.03 1.48 1.25; Zn 1.24 -1.43 0.85; Zn 1.09 -0.50 -1.73; O 2.51 -0.58 -0.39; O -1.74 -1.65 -1.73; O -2.63 1.14 -0.76; O -0.04 -2.86 0.97; O 1.87 1.49 1.85; O -2.64 -1.04 1.08; O 0.19 -0.11 -3.34; O -0.54 3.26 0.58; O -1.33 1.57 2.81; Zn 3.33 0.73 0.80"}, "cell's_gap_eV": {"r²SCAN": 1.38, "HSE06": 2.57, "DD-PBE0": 3.63, "HISS": 3.46, "HSE06, relaxed": 2.59}, "calculated_static_permittivity_in_the_correction": 11.1, "charges": [{"charge": "+1", "starting_structures": "33, of which 1 shared their charge with a band, or had no bond to hold it", "it_is": "N bonded to an O", "bonds": ["O–N at 1.544 Å"], "its_anions": [{"atom": "O", "its_metals_(and_how_many_O_each_has)": "Zn at 1.90 Å (3 O), Zn at 2.12 Å (4 O)", "Bader_charge_e": -0.84}, {"atom": "N", "its_metals_(and_how_many_O_each_has)": "Zn at 1.95 Å (3 O), Ga at 1.95 Å (3 O), Zn at 1.99 Å (3 O)", "Bader_charge_e": -0.93}], "from_the_chosen_site_Å": 1.04, "film's_change": {"furthest_move": "O by 1.52 Å", "move_over_0.5_Å": "3 O and 3 Zn", "bonds_broken": "5 Zn–O", "bonds_made": "4 Zn–O"}, "atoms_within_3.5_Å_xyz": "O 0.58 0.34 -0.39; N -0.58 -0.34 0.39; Zn 0.33 -0.59 -2.03; Zn 0.13 -2.15 0.41; Zn -0.92 1.18 1.63; Zn 2.14 0.65 1.00; Ga -2.41 -0.55 -0.25; O 0.89 1.32 2.29; O 0.83 -2.37 -1.49; O -1.50 2.94 0.83", "its_own_atoms'_wavenumbers_cm⁻¹": [751, 604, 567, 492, 285, 233], "highest_filled_Kohn–Sham_level,_where_it's_over_the_valence_edge_and_lies_at_the_defect,_from_the_conduction_edge_eV": {"HSE06, relaxed": -2.37}, "formation_energy_eV": {"r²SCAN": 5.25, "HSE06": 5.5, "DD-PBE0": 6.03, "HISS": 6.21, "HSE06, relaxed": 5.49}, "of_which_the_images'_correction_in_r²SCAN_eV": 0.12, "to_add_for_a_free_energy_eV": {"against": "1 bar of N₂ and 0.2 bar of O₂"}}, {"charge": "0", "starting_structures": "8, of which 1 shared their charge with a band, or had no bond to hold it", "its_anions": [{"atom": "N", "its_metals_(and_how_many_O_each_has)": "Ga at 1.86 Å (3 O), Zn at 1.93 Å (3 O), Zn at 2.02 Å (3 O), Zn at 2.08 Å (4 O)", "Bader_charge_e": -1.25, "spin": 0.58}], "atoms_with_at_least_0.1_of_the_hole's_spin": [{"atom": "N", "its_metals_(and_how_many_O_each_has)": "Ga at 1.86 Å (3 O), Zn at 1.93 Å (3 O), Zn at 2.02 Å (3 O), Zn at 2.08 Å (4 O)", "Bader_charge_e": -1.25, "spin": 0.58, "is_the_defect's_own_atom": true}], "from_the_chosen_site_Å": 0.12, "film's_change": {"furthest_move": "Zn by 0.73 Å", "move_over_0.5_Å": "1 Zn", "bonds_broken": "1 Zn–O", "bonds_made": "1 Zn–O"}, "atoms_within_3.5_Å_xyz": "N 0.00 0.00 0.00; Ga -1.79 -0.38 -0.36; Zn -0.11 1.37 1.35; Zn 1.04 -0.48 -1.66; Zn 1.35 -1.31 0.89; O 2.59 -0.45 -0.33; O -0.06 -2.53 1.35; O -2.66 1.21 -0.72; O -1.92 -1.57 -1.72; O -2.72 -0.93 1.15; O 1.83 1.71 1.86; O -0.51 3.20 0.66; O 0.21 -0.09 -3.34", "formation_energy_eV": {"r²SCAN": 4.59, "HSE06": 4.82, "DD-PBE0": 4.87, "HISS": 5.02, "HSE06, relaxed": 4.8}}, {"charge": "−1", "starting_structures": "34", "it_is": "a nitride ion", "its_anions": [{"atom": "N", "its_metals_(and_how_many_O_each_has)": "Ga at 1.86 Å (3 O), Zn at 1.91 Å (2 O), Zn at 1.93 Å (3 O), Zn at 1.94 Å (3 O)", "Bader_charge_e": -1.55}], "from_the_chosen_site_Å": 0.26, "film's_change": {"furthest_move": "O by 0.95 Å", "move_over_0.5_Å": "3 O and 2 Zn", "bonds_broken": "5 Zn–O", "bonds_made": "3 Zn–O"}, "atoms_within_3.5_Å_xyz": "N 0.00 0.00 0.00; Ga -1.79 -0.42 -0.21; Zn 0.63 -0.70 -1.66; Zn 0.06 1.45 1.26; Zn 0.83 -1.37 1.10; O -1.81 -1.66 -1.60; O 2.64 -1.22 0.45; O -2.83 1.06 -0.57; O 1.81 1.41 2.11; O -2.71 -1.11 1.25; O -0.14 -3.03 1.13; O -0.70 3.20 0.77; Zn 3.23 0.57 1.07; Zn -1.66 2.88 -1.01", "its_own_atoms'_wavenumbers_cm⁻¹": [687, 647, 476], "highest_filled_Kohn–Sham_level,_where_it's_over_the_valence_edge_and_lies_at_the_defect,_from_the_conduction_edge_eV": {"r²SCAN": -0.8, "HSE06": -1.88, "DD-PBE0": -2.92, "HISS": -2.69, "HSE06, relaxed": -1.89}, "formation_energy_eV": {"r²SCAN": 3.94, "HSE06": 3.67, "DD-PBE0": 3.25, "HISS": 3.4, "HSE06, relaxed": 3.66}, "of_which_the_images'_correction_in_r²SCAN_eV": 0.09, "to_add_for_a_free_energy_eV": {"against": "1 bar of N₂ and 0.2 bar of O₂", "100 °C": -0.04}}], "between_the_charges'_forms_in_r²SCAN_Å": {"+1 and 0": 1.0, "+1 and −1": 0.9, "0 and −1": 0.2}, "levels_from_the_conduction_edge_eV": {"(+1/−1)": {"r²SCAN": -0.66, "HSE06": -0.91, "DD-PBE0": -1.39, "HISS": -1.4, "HSE06, relaxed": -0.91}, "(+1/0)": {"r²SCAN": -0.66, "HSE06": -0.68, "DD-PBE0": -1.16, "HISS": -1.19, "HSE06, relaxed": -0.69}, "(0/−1)": {"r²SCAN": -0.65, "HSE06": -1.15, "DD-PBE0": -1.62, "HISS": -1.61, "HSE06, relaxed": -1.13}}, "those_levels_over_the_valence_edge_eV": {"(+1/−1)": {"r²SCAN": 0.72, "HSE06": 1.65, "DD-PBE0": 2.24, "HISS": 2.06, "HSE06, relaxed": 1.68}, "(+1/0)": {"r²SCAN": 0.71, "HSE06": 1.89, "DD-PBE0": 2.47, "HISS": 2.27, "HSE06, relaxed": 1.9}, "(0/−1)": {"r²SCAN": 0.73, "HSE06": 1.42, "DD-PBE0": 2.01, "HISS": 1.85, "HSE06, relaxed": 1.45}}, "correlation_energy_U,_the_second_electron's_level_less_the_first's_eV": {"r²SCAN": 0.01, "HSE06": -0.47, "DD-PBE0": -0.47, "HISS": -0.42, "HSE06, relaxed": -0.44}, "stablest_of_these_charges_at_the_conduction_edge,_before_any_hop": {"r²SCAN": "−1", "HSE06": "−1", "DD-PBE0": "−1", "HISS": "−1", "HSE06, relaxed": "−1"}, "those_methods_agree_on_it": true, "formation_energy_of_this_site's_bare_vacancy,_before_any_settling_elsewhere,_by_charge_eV": {"+2": {"r²SCAN": 3.67, "HSE06": 4.12, "DD-PBE0": 5.08, "HISS": 5.2, "HSE06, relaxed": 4.13}, "0": {"r²SCAN": 3.42, "HSE06": 3.25, "DD-PBE0": 3.34, "HISS": 3.71, "HSE06, relaxed": 3.24}}, "energy_of_filling_it_from_½N₂,_with_electrons_at_the_conduction_edge_eV": {"from charge 0 to −1": {"r²SCAN": 0.52, "HSE06": 0.43, "DD-PBE0": -0.09, "HISS": -0.3, "HSE06, relaxed": 0.42}, "from charge +2 to −1": {"r²SCAN": 0.27, "HSE06": -0.45, "DD-PBE0": -1.83, "HISS": -1.79, "HSE06, relaxed": -0.47}}, "notes": ["At charge +1, the film doesn't go back once the defect is undone, but in r²SCAN stays 0.10 eV over where it began.", "At charge −1, the film doesn't go back once the defect is undone, but in r²SCAN stays 0.20 eV over where it began."], "note_on_the_runs": "A run of rough relaxations has up to four, with the time of all and the steps of the longest.", "run_times": ["rough r²SCAN relaxations of a search, in our DFT code, 43 runs (150 atoms): 62 to 3,238 s each on 4 vCPUs (AMD EPYC, Intel Xeon).", "relaxations with a learned potential, and not DFT, 2 runs (150 atoms): 5 s each on one shared H100.", "r²SCAN relaxation and single point, in our DFT code, 6 runs (150 atoms): 244 to 641 s each on 8 vCPUs (AMD EPYC, Intel Xeon).", "single points in HSE06, DD-PBE0, HISS, with the search for lower states, in our DFT code, 4 runs (150 atoms): 37 to 91 s each on one H100.", "HSE06 relaxation and single point, in our DFT code, 4 runs (150 atoms): 18 to 38 s each on one H100.", "r²SCAN force constants by finite differences, in our DFT code, 3 runs (150 atoms): 183 to 375 s each on 8 vCPUs (AMD EPYC, Intel Xeon).", "the molecule N₂ in each method, with its modes, in our DFT code (2 atoms): 271 s on 8 vCPUs (AMD EPYC 9755).", "the molecule O₂ in each method, in our DFT code (2 atoms): 270 s on 8 vCPUs (AMD EPYC).", "single points in r²SCAN, HSE06, DD-PBE0, HISS, with the search for lower states, in our DFT code (150 atoms): 99 s on one H100.", "single points in HSE06, with the search for lower states, in our DFT code (150 atoms): 33 s on one H100."]}